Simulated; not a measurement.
{"formula": "BiSe2", "space_group": "C2/m", "property": "orbital make-up of the electronic states", "method": {"name": "r²SCAN+rVV10, with Löwdin's projections of the states", "program": "our DFT code", "known_error": "In our tests on 61 crystals, our DFT code and VASP agreed within 0.05 eV on a centre and 1 point on a share nine times in ten, but another choice of orbitals often changes a share by 10 to 60% of itself, and typically moves a centre by 0.1 eV, or by 0.3 for an early metal's d and 0.7 for a metal's p."}, "notes": ["Our DFT code projects the states on free atoms' orbitals, made orthogonal by Löwdin's method, and our own script averages over energy, so counts and shares are approximate.", "A shell's centre is the mean energy of the middle 80% of its filled states, over all its element's atoms, and its marks are the means around their 10% and 90% points. Its count includes its share of the bonds, so a formally empty shell has one too.", "Energies are from the valence-band top, and states are counted down to −17 eV. A shell may have gaps between its marks, so its centre is a mean and needn't be a level. Weight in a distant band can pull a mark far out, and the centre too.", "The shares of the highest filled and the lowest empty state are means over any states that are degenerate with them. Those within 0.3 eV can differ, since a flatter band nearby can outweigh that state.", "The rest of the states lies in shells that aren't named, such as most elements' outer s, or in no orbital, as between the atoms.", "These states are calculated without spin–orbit coupling, which would split Bi 6p and Se 4p, and could mix or swap the make-up of the band edges.", "The remaining notes are on the crystal's structure and ground state.", "The ground state's two gaps alone don't show whether spin–orbit coupling has inverted the bands.", "Without spin–orbit coupling, the gap in r²SCAN+rVV10 of a compound of Pb, Bi or Po can be far wider than the real one, as it is in PbTe and Bi₂Te₃.", "With spin–orbit coupling a gap in r²SCAN+rVV10 is usually too narrow, unless the bands are inverted, so it needn't be nearer the real one than the gap without."], "structure": {"cell": {"a": 16.75, "b": 4.163, "c": 12.068, "beta": 127.48}, "sites": [["Bi", "4i", 0.1102, 0, 0.3941], ["Bi", "4i", 0.1988, 0, 0.0945], ["Se", "4i", 0.1551, 0, 0.8367], ["Se", "4i", 0.2895, 0, 0.6558], ["Se", "4i", 0.4152, 0, 0.4567], ["Se", "4i", 0.4635, 0, 0.0591]], "relaxed_in": "r²SCAN+rVV10", "starting_structure": "a calculated one from the Materials Project"}, "values": {"filled_shells": {"Bi 6s": {"electrons_per_atom": 1.9, "centre_eV": -10.56, "lower_mark_eV": -13.7, "upper_mark_eV": -4.9}, "Bi 6p": {"electrons_per_atom": 2.3, "centre_eV": null, "lower_mark_eV": null, "upper_mark_eV": -1.6}, "Se 4p": {"electrons_per_atom": 4.4, "centre_eV": -2.7, "lower_mark_eV": -5.8, "upper_mark_eV": -0.8}}, "shares_within_0.3_eV_of_the_valence_band_top_percent": {"Se 4p": 90, "Bi 6s": 4, "Bi 6p": 4, "the rest": 2}, "shares_within_0.3_eV_of_the_conduction_band_bottom_percent": {"Bi 6p": 48, "Se 4p": 37, "Bi 6s": 2, "the rest": 13}, "shares_of_the_highest_filled_state_percent": {"Se 4p": 93, "Bi 6s": 4, "Bi 6p": 1, "the rest": 1}, "shares_of_the_lowest_empty_state_percent": {"Bi 6p": 46, "Se 4p": 38, "Bi 6s": 1, "the rest": 15}}, "ground_state": {"method": "r²SCAN+rVV10", "program": "our DFT code", "energy_above_hull_meV_per_atom": 15, "magnetic_order": "none"}, "notes_on_the_results": {"notes": ["Part of Bi 6p lies far down, among the s bands, which pull its lower mark down to −10.7 eV, and can pull its centre too, which comes out at −3.90 eV, so neither is given as a value."]}, "run_times": {"this_property": ["Our DFT code, r²SCAN+rVV10 single point with density of states (12 atoms, 7×7×7 k-mesh, 14×14×14 k-mesh for the density of states): 3.1 min on 16 vCPUs (AMD EPYC)."]}}